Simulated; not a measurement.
{"formula": "Ag2BiScS4", "space_group": "P2/m", "property": "spin–orbit splittings at the band edges", "method": {"name": "r²SCAN with spin–orbit coupling", "program": "dft", "known_error": "In our tests on 11 semiconductors with no atom heavier than tellurium, r²SCAN's split-off energies were typically 5% under the measured ones (in Carrier and Wei, arXiv:cond-mat/0403409), while its gaps are usually too narrow, and its spin splittings have had only one test against measurement (Sakano et al., arXiv:1205.3005)."}, "notes": ["The bands, and so the gap, were made self-consistent with spin–orbit coupling, with no atom moved.", "The crystal has an inversion, which with time reversal keeps every level twofold, so no band's spins are split.", "Coordinates of k are in the reciprocal axes of the conventional cell.", "The remaining notes are on the crystal's structure and ground state.", "r²SCAN puts Cu's and Ag's filled d levels too high, so such a compound's gap is typically 0.6 to 1.1 eV too narrow, and can close.", "With spin–orbit coupling a gap in r²SCAN is usually too narrow, so it needn't be nearer the real one than the gap without."], "values": {"r²SCAN_gap_without_the_coupling_eV": 1.12, "r²SCAN_gap_with_the_coupling_eV": 0.84, "valence_top_at": "zone-boundary point k = (0, 0.5, 0)", "conduction_bottom_at": "Γ", "valence_spin_splitting_meV": 0, "valence_spin_splitting_coefficient_α_eV_Å": 0, "conduction_spin_splitting_meV": 0, "conduction_spin_splitting_coefficient_α_eV_Å": 0}, "structure": {"cell": {"a": 6.721, "b": 3.889, "c": 6.847, "beta": 110.7}, "sites": [["Ag", "1a", 0, 0, 0], ["Ag", "1f", 0, 0.5, 0.5], ["Bi", "1e", 0.5, 0.5, 0], ["Sc", "1g", 0.5, 0, 0.5], ["S", "2m", 0.2563, 0, 0.7275], ["S", "2n", 0.2668, 0.5, 0.2661]], "relaxed_in": "r²SCAN", "starting_structure": "a calculated one from the Alexandria database"}, "ground_state": {"method": "r²SCAN", "program": "dft", "energy_above_hull_meV_per_atom": 39, "magnetic_order": "none"}, "notes_on_the_results": {"notes": ["Without the coupling, neither edge is a threefold level that lies clear of the other bands, so no split-off energy is given."]}, "run_times": {"this_property": ["r²SCAN+SOC single point with band energies (8 atoms, 54 k-points, with a search for the band edges over many further k-points): 12 s on 16 vCPUs (AMD EPYC)."]}}